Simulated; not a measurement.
{"formula": "LaAs2P3", "space_group": "P2_1/m", "property": "point defect", "of": {"defect": "C on P's site", "site": ["P", "4f", 0.3841, 0.593, 0.0219]}, "method": {"name": "r²SCAN supercell at one k-point, searched from several starting structures in PBEsol, corrected for its size, and set against HSE06's band edges", "program": "VASP 6.6.1, with our DFT code for the band edges and the permittivity, and pydefect 0.10.1 for the correction", "known_error": "Twenty-four acceptors' levels were 0.26 eV from measured ones on average, and mostly too deep; formation energies were 0.5 eV off for Schottky and Frenkel pairs, nearly all in halides, and a like calculation of neutral oxygen vacancies was 0.8 eV off; those tests had no host whose gap r²SCAN closes."}, "notes": ["Charges from +1 to −3 were calculated, in a supercell of 48 atoms whose images lie 9.9 Å apart. There, at one mean-value k-point, away from Γ, VASP relaxed 16 defect structures with PBEsol, and then, with r²SCAN, the best at each charge that the defect held. A relaxation stops, often at its first step in the second functional, once it is predicted to gain under 4 meV more in the first or 8 meV in the second, and that gain is counted. One that runs out of steps may have up to 50 meV left. The size correction (after Kumagai and Oba) uses a static permittivity of 15 to 20 by axis, from our DFT code's perturbation theory with r²SCAN. That functional gives this crystal next to no gap, so the permittivity is a rough one, from a coarse k-mesh that avoids the points of high symmetry, and with the response to a field in HSE06. Of two sites it is on the one that is lowest at a charge of −1, by 0.10 eV in PBEsol. Its other charges were started only there, and on another site its levels may differ."], "caution": "Some of these results are doubtful; see the notes after them.", "values": {"host_band_gap_eV": 0.09, "stable_charges": [0, -1], "transition_levels": [{"charges": "0/-1", "above_valence_band_eV": 0.02, "below_conduction_band_eV": 0.07, "kind": "shallow acceptor"}], "formation_energy_with_fermi_level_at_valence_band_top_eV": {"0": 1.87, "-1": 1.89}, "formation_energy_with_fermi_level_in_mid_gap_eV": 1.84, "growth_for_these_energies": {"favours_the_defect": "most", "chemical_potentials_from_elements_at_0_K_eV": {"C": 0.0, "P": -0.09}, "in_equilibrium_with": ["the phases into which the crystal would decompose, in its place", "elemental As", "elemental C", "solid LaAs₂ from the Materials Project", "solid LaP₅ from the Materials Project"]}}, "structure": {"cell": {"a": 4.967, "b": 9.854, "c": 5.771, "beta": 107.26}, "sites": [["La", "2e", 0.0807, 0.25, 0.3861], ["As", "4f", 0.2785, 0.5517, 0.3778], ["P", "2e", 0.2837, 0.25, 0.9325], ["P", "4f", 0.3841, 0.593, 0.0219]], "relaxed_in": "r²SCAN", "starting_structure": "a calculated one, made by putting other elements into a structure from the Materials Project or the Crystallography Open Database and relaxing it with the learned potential PET-OMat"}, "ground_state": {"method": "r²SCAN", "program": "our DFT code", "energy_above_hull_meV_per_atom": 11, "magnetic_order": "none"}, "notes_on_the_results": {"notes": ["Aligned by the mean electrostatic potential, HSE06's valence-band top lies 0.10 eV below r²SCAN's, and its conduction-band bottom 0.08 eV above r²SCAN's, whose bands overlap by 0.09 eV with the supercell's settings. Since its bands meet or nearly do, r²SCAN's edges needn't be the same states as HSE06's, so whatever rests on them is rough. Unless it is said below, a deep level stays put while those edges move, so its depth changes by that edge's shift.", "The level (0/−1) is shallow: no deeper state of its hole was found by a search that began in PBEsol, and a hydrogen-like model with a calculated band mass of 0.45 free-electron masses binds it by roughly 0.019 eV.", "At a charge of −1, it has 2 P at 1.82 to 1.85 Å and 1 As at 1.98 Å, where P had 2 P at 2.22 Å and 1 As at 2.30 Å.", "These energies put the crystal 11 meV per atom above its competing phases of other formulas, which is within the functional's error, so it is taken as level with them, which narrows the chemical potentials' range or fixes them.", "Much of the conduction-band bottom lies on La, whose 4f levels r²SCAN misplaces, so the defect's levels are less sure than usual.", "With the Fermi level at the valence-band top, the formation energy is 3.24 eV at a charge of −3. By these runs that charge is never stable, and in a larger cell the defect may not keep it.", "The level (0/−1) lies so near the conduction-band bottom that the charge −1 may not be stable. With so narrow a gap in r²SCAN the bands are far from parabolic, so the band mass is rough, and so is a shallow level's depth. Only the nearest neighbours are listed, so longer bonds may be left out.", "The remaining notes are on the crystal's structure and ground state.", "The ground state's bands, in r²SCAN, touch or overlap only slightly, and that functional can close a real gap."]}, "run_times": {"this_property": ["Our DFT code, r²SCAN single point (12 atoms, 40 k-points): 13 s on 4 vCPUs (Intel Xeon Platinum 8259CL).", "Our DFT code, HSE06 single point with band energies, 2 runs (12 atoms, 72 k-points): 3.0 min (bands at 5 k-points) and 4.8 min (bands at 4 k-points) on 16 vCPUs (AMD EPYC).", "Our DFT code, r²SCAN single point with band energies (12 atoms, 90 k-points, bands at 4 k-points): 10 s on 4 vCPUs (AMD EPYC 9R45).", "Our DFT code, r²SCAN DFPT permittivity and Born charges with their ground state (12 atoms, 40 k-points): 28 min on 4 vCPUs (Intel Xeon Platinum 8259CL).", "Our DFT code, HSE06 DFPT permittivity and Born charges with their ground state (12 atoms, 40 k-points): 54 min on 32 vCPUs (Intel Xeon).", "Our DFT code, r²SCAN DFPT Γ-point phonons with their ground state (12 atoms, 40 k-points): 45 min on 4 vCPUs (Intel Xeon 6975P-C).", "pydefect, finite-size charge corrections, 16 runs: 2 to 3 s each on 4 vCPUs (AMD EPYC), summing to 47 s.", "Its runs, timed or not, include those on the perfect crystal, and any on an element, but not those behind its hull of competing phases."]}}